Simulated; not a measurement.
{"formula": "Rb2Ag2MgBr6", "space_group": "C2/m", "property": "orbital make-up of the electronic states", "method": {"name": "r²SCAN+rVV10, with Löwdin's projections of the states", "program": "our DFT code", "known_error": "In our tests on 61 crystals, our DFT code and VASP agreed within 0.05 eV on a centre and 1 point on a share nine times in ten, but another choice of orbitals often changes a share by 10 to 60% of itself, and typically moves a centre by 0.1 eV, or by 0.3 for an early metal's d and 0.7 for a metal's p."}, "notes": ["Our DFT code projects the states on free atoms' orbitals, made orthogonal by Löwdin's method, and our own script averages over energy, so counts and shares are approximate.", "A shell's centre is the mean energy of the middle 80% of its filled states, over all its element's atoms, and its marks are the means around their 10% and 90% points. Its count includes its share of the bonds, so a formally empty shell has one too.", "Energies are from the valence-band top, and states are counted down to −12 eV, or −17 for Rb 4p and Br 4p. A shell may have gaps between its marks, so its centre is a mean and needn't be a level. Weight in a distant band can pull a mark far out, and the centre too.", "The shares of the highest filled and the lowest empty state are means over any states that are degenerate with them. Those within 0.3 eV can differ, since a flatter band nearby can outweigh that state.", "These states are calculated without spin–orbit coupling, which would split Br 4p and Rb 4p.", "The remaining notes are on the crystal's structure and ground state.", "r²SCAN+rVV10 puts Cu's and Ag's filled d levels too high, so such a compound's gap is typically 1 to 2 eV too narrow, and can close."], "caution": "Some of these results are doubtful; see the notes after them.", "values": {"filled_shells": {"Rb 4p": {"electrons_per_atom": 6.0, "centre_eV": -9.85, "lower_mark_eV": -9.9, "upper_mark_eV": -9.8}, "Ag 4d": {"electrons_per_atom": 9.9, "centre_eV": -2.53, "lower_mark_eV": -3.7, "upper_mark_eV": -0.9}, "Br 4p": {"electrons_per_atom": 5.7, "centre_eV": -1.91, "lower_mark_eV": -3.7, "upper_mark_eV": -0.6}}, "shares_within_0.3_eV_of_the_valence_band_top_percent": {"Br 4p": 71, "Ag 4d": 27, "the rest": 2}, "shares_within_0.3_eV_of_the_conduction_band_bottom_percent": {"Br 4p": 11, "Ag 4d": 2, "the rest": 86}, "shares_of_the_highest_filled_state_percent": {"Br 4p": 70, "Ag 4d": 29, "the rest": 1}, "shares_of_the_lowest_empty_state_percent": {"Br 4p": 8, "Ag 4d": 2, "the rest": 89}}, "structure": {"cell": {"a": 14.465, "b": 7.486, "c": 7.367, "beta": 120.96}, "sites": [["Rb", "4i", 0.2486, 0, 0.7004], ["Ag", "4i", 0.4187, 0, 0.2851], ["Mg", "2a", 0, 0, 0], ["Br", "4i", 0.2143, 0, 0.1286], ["Br", "8j", 0.0485, 0.245, 0.2952]], "relaxed_in": "r²SCAN+rVV10", "starting_structure": "a calculated one from the Alexandria database"}, "ground_state": {"method": "r²SCAN+rVV10", "program": "our DFT code", "energy_above_hull_meV_per_atom": 69, "magnetic_order": "none"}, "notes_on_the_results": {"notes": ["The highest energy at which Rb 4p holds most of the states is −9.76 eV, and the next band begins 4.95 eV above that.", "The rest of the states lies in shells that aren't named, such as most elements' outer s, or in no orbital, as between the atoms. At the conduction-band bottom it is so large that the named shells are a poor description. Most metals' empty p shells aren't projected on, so their neighbours' counts and shares take in part of that weight."]}, "run_times": {"this_property": ["Our DFT code, r²SCAN+rVV10 single point with density of states (11 atoms, 4×4×4 k-mesh, 9×9×9 k-mesh for the density of states): 30 s on 16 vCPUs (Intel Xeon)."]}}